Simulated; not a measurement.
{"formula": "MgZr2TiC", "space_group": "P4/mmm", "property": "electric field gradients and quadrupole couplings", "method": {"name": "r²SCAN", "program": "dft", "known_error": "In our tests on 74 crystals, none a known magnet or with a U, 83 quadrupole couplings lay typically 10% from the measured ones, but small ones can be far off, and in four salts with nearly degenerate d orbitals Fe's Mössbauer splittings were mostly 1.6 to 3 times too large."}, "notes": ["The gradients are for atoms at rest. Vzz is the tensor's principal value of largest size. A coupling is the size of eQVzz/h, for the isotope's tabulated quadrupole moment Q (Stone, IAEA, INDC(NDS)-0833, 2021).", "The gradients are those of the magnetic state, whose order, uneven filling of the orbitals or slight distortion can give a site a gradient or an asymmetry that the structure's symmetry forbids. Where it makes a site's atoms differ, the largest is given. An NQR line leaves out the hyperfine field of that order, which would split it."], "caution": "Some of these results are doubtful; see the notes after them.", "structure": {"cell": {"a": 4.593, "c": 4.27}, "sites": [["Mg", "1a", 0, 0, 0], ["Zr", "2e", 0, 0.5, 0.5], ["Ti", "1c", 0.5, 0.5, 0], ["C", "1d", 0.5, 0.5, 0.5]], "relaxed_in": "r²SCAN", "starting_structure": "a calculated one from the Alexandria database"}, "values": {"sites": {"Mg": {"Vzz_1e21_V_per_m2": -0.28, "asymmetry": 0.0, "isotope": "25Mg", "quadrupole_coupling_size_MHz": 1.34, "highest_NQR_line_MHz": 0.402}, "Zr": {"Vzz_1e21_V_per_m2": -20.5, "asymmetry": 0.03, "isotope": "91Zr", "quadrupole_coupling_size_MHz": 87.4, "highest_NQR_line_MHz": 26.2}, "Ti": {"Vzz_1e21_V_per_m2": -12.3, "asymmetry": 0.0, "Vzz_axis": "along c (towards a neighbouring C)", "isotope": "49Ti", "quadrupole_coupling_size_MHz": 73.6, "highest_NQR_line_MHz": 15.8}, "C": {"Vzz_1e21_V_per_m2": -0.31, "asymmetry": 0.0}}}, "ground_state": {"method": "r²SCAN", "program": "dft", "energy_above_hull_meV_per_atom": 68, "magnetic_order": "antiferromagnetic"}, "notes_on_the_results": {"notes": ["At Mg, Zr and C, a coarser mesh of k-points may change the gradient by up to a quarter, or by 0.04 × 10²¹ V/m² where it is small.", "The remaining notes are on the crystal's structure and ground state.", "Only some starts reach its moments, and DFT often gives such a metal moments that the real one lacks, so this one's may not be real."]}, "run_times": {"this_property": ["r²SCAN single point with electric field gradients, 2 runs (10 atoms, spin-polarised): 29 s (10×10×10 k-mesh) and 30 s (13×13×13 k-mesh) on 16 vCPUs (AMD EPYC)."]}}